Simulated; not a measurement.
{"property": "migration barrier of a dopant or an impurity", "host": "GaP", "host_structure": "zinc-blende", "guest": "Ag", "defect": "interstitial Ag", "charge": 1, "unpaired_electrons": 0, "choice_of_charge": "A rough first look in r²SCAN tried the charges +2, +1 and 0, and set aside +2 and 0, for which it had no lowest form that held its carriers. This one was taken as the only one left. It needn't be the stable one at a given Fermi level.", "definition": "The highest point of the lowest path that was found on which the guest can travel without end in at least one direction, counted from the defect's lowest form (a form is a relaxed local minimum), at a fixed charge and spin. As for diffusion in equilibrium, the path needn't pass through that form, though a guest that starts there has to get out of it first. The guest may take a host atom's site while that atom stays beside it (within 3.3 Å for the lowest form, unless the path has a lower one, and about 4.7 Å on the way, or 0.3 Å more in the larger cell). It leaves out the energy to form the defect, and any trapping at others.", "method": "Plane-wave PAW DFT in our DFT code, on the host's r²SCAN lattice, with the supercell fixed and all atoms free. Forms were relaxed from many starts and joined by climbing-image elastic bands, in r²SCAN at 420 eV, in 64 sites with 2×2×2 k-points. The search then went on from its low forms and hops in 216 sites with one mean-value k-point. In all it took 45 relaxations and 10 bands in r²SCAN. r²SCAN's barrier is from single points on the deciding structures, at 520 eV with 2×2×2 k-points. HSE06's adds to each of those the change from r²SCAN to HSE06 in the 64-site cell, where both relaxed the forms and the bands. HSE06 had no search of its own. The barrier has no spin polarisation. Single points at 420 eV, with the searches' k-points, then tested the lowest form and the highest saddle against r²SCAN's triplet and, if that lay under 2.5 eV above, against a start with opposite spins. Warnings about magnetism can come from those. A charged cell has a uniform background, and no correction, which would nearly cancel in a barrier. There is no zero-point, thermal, spin–orbit or added dispersion term.", "known_errors": "Against measured barriers of interstitials, r²SCAN missed 13 in covalent semiconductors, mostly silicon, by 0.11 eV on average (at worst 0.75 too low); 5 of H, Li and He in TiO₂, SnO₂ and In₂O₃ by 0.42 eV on average (at worst 1.15 too low); and 10 loosely measured ones, most in nitrides, by 0.43 eV on average (at worst 1.15 too low). HSE06 did about as well. None was of a halogen or in HfO₂, ZrO₂ or Al₂O₃, and a measured barrier can include trapping or be along a harder direction. The search can miss a lower form or path. A second one, with other random starts and twice the effort, moved 3 of 97 barriers by over 0.1 eV. VASP, on the same structures, came within 0.02 eV of 18 r²SCAN barriers of closed-shell defects in hosts with a gap, on average, and 0.11 at worst.", "migration_barrier_eV": {"r2SCAN": 0.33, "HSE06": 0.4}, "r2SCAN_barrier_is_for_travel": "in all three dimensions", "directions": {"about": "These are r²SCAN's as relaxed, and those by extent count from form A. Directions and planes are in the conventional cell, and stand for their equivalents, which together may span more dimensions than one path does. All but the lowest had a lighter search, and so are upper bounds.", "r2SCAN_barriers_by_extent_of_travel_eV": {"in all three dimensions": 0.32}}, "path": {"about": "Structures and energies here are r²SCAN's as relaxed, before the final single points, and energies count from form A. A letter stands for all of a form's copies by symmetry, and a hop may be taken either way. Up to five of the lowest forms are listed, with those on the path. Other atoms than those named may lie well off their sites.", "forms": {"A": {"r2SCAN_energy_eV": 0.0, "is": "Ag between the sites. Nearest to the guest are 4 P at 2.49 Å and 6 Ga at 2.81 to 2.83 Å."}, "B": {"r2SCAN_energy_eV": 0.13, "is": "Ag between the sites. Nearest to the guest are 4 Ga at 2.55 Å and 6 P at 2.77 to 2.78 Å."}}, "hops": [{"hop": 1, "between": ["A", "B"], "largest_moves": "Ag by 2.4 Å", "r2SCAN_energies_along_it_eV": [0.0, 0.17, 0.32, 0.28, 0.19, 0.13], "is_the_highest": true}], "a_sequence_of_hops_that_repeats": [1, 1], "at_the_highest_saddle": "Nearest to the guest are 3 P at 2.44 Å and 3 Ga at 2.50 Å."}, "r2SCAN_as_relaxed_by_sites_in_the_supercell_eV": {"64": 0.32, "216": 0.32, "64, for the larger cell's form and saddle": 0.32}, "structures": {"about": "The cells are the host's r²SCAN ones. The atoms are those within 4.5 Å of the guest, in Å from it, as r²SCAN relaxed them. The saddle needn't lie beside the lowest form.", "space_group": "F-43m (216)", "conventional_cell_ang": [[5.451, 0.0, 0.0], [0.0, 5.451, 0.0], [0.0, 0.0, 5.451]], "supercell_ang": [[0.0, -16.353, 0.0], [-16.353, 0.0, 0.0], [0.0, 0.0, -16.353]], "lowest_form": ["Ag 0.00 0.00 0.00", "P -1.44 1.43 -1.44", "P 1.44 1.43 1.44", "P -1.43 -1.45 1.44", "P 1.44 -1.45 -1.43", "Ga 0.01 2.81 0.00", "Ga -2.81 -0.01 0.00", "Ga 0.00 -0.01 -2.82", "Ga 0.00 -0.01 2.82", "Ga 2.82 -0.01 0.00", "Ga 0.00 -2.83 0.00"], "highest_saddle": ["Ag 0.00 0.00 0.00", "P 0.70 -2.23 -0.69", "P 0.70 0.69 2.23", "P -2.23 0.70 -0.70", "Ga -0.80 -0.80 -2.22", "Ga -0.80 2.22 0.80", "Ga 2.23 -0.81 0.81", "Ga 1.99 1.98 -1.98", "P 0.64 0.64 -3.40", "P 0.64 3.40 -0.63", "P 3.41 0.63 -0.63", "P -2.06 -2.06 2.06", "Ga -3.48 -0.72 0.72", "Ga -0.72 -0.72 3.49", "Ga -0.72 -3.49 0.72"]}, "warnings_in_any_run_including_those_set_aside": {"cutoff_below_recommended": "The cutoff of 420 eV is below the recommended 500 eV.", "lost_moment": "An atom or the cell lost its initial magnetic moment.", "neb_end_point": "The last end point is at least 0.118 eV higher than another geometry on the same side of the energy maximum, so the barrier from this end point is underestimated.", "no_starting_moments": "The calculation may have missed a lower-energy magnetic state."}, "run_times": ["a first look at one charge, with several r²SCAN relaxations side by side, in our DFT code (65 atoms): 509 s on 16 vCPUs (AMD EPYC).", "a stretch of the search, which is many r²SCAN relaxations and elastic bands, in our DFT code, 2 runs (65 to 217 atoms): 1,617 to 2,326 s each on 16 vCPUs (AMD EPYC).", "r²SCAN single point, in our DFT code, 2 runs (65 atoms): 39 s each on 16 vCPUs (AMD EPYC).", "r²SCAN single point, at the higher cutoff and on the finer mesh, in our DFT code, 3 runs (217 atoms): 331 to 347 s each on 16 vCPUs (AMD EPYC).", "relaxations in r²SCAN and then in HSE06, in our DFT code, 2 runs (65 atoms): 175 to 206 s each on 16 vCPUs (AMD EPYC).", "elastic bands in r²SCAN and then in HSE06, with their ends' relaxations, in our DFT code (65 atoms): 752 s on 16 vCPUs (AMD EPYC).", "HSE06 single point, in our DFT code (65 atoms): 149 s on 16 vCPUs (AMD EPYC).", "r²SCAN single points that test a closed shell against spin-polarised states, in our DFT code (217 atoms): 665 s on 16 vCPUs (AMD EPYC).", "r²SCAN and HSE06 single points that test a closed shell against spin-polarised states, in our DFT code, 2 runs (65 atoms): 885 to 925 s each on 16 vCPUs (AMD EPYC)."]}